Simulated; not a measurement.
{"formula": "Pd9PtAl2", "space_group": "P4/mmm", "property": "relaxed structure and formation energy", "method": {"name": "r²SCAN", "program": "dft", "known_error": "On alloys and other crystals with few anions or none in our tests, it missed measured formation enthalpies by 0.05 eV per atom and volumes by 1.5% on average. Its competing phases and elements may have used any of our builds. Put on one zero, their energies agreed within 0.13 meV per atom in nine of ten, but about one magnetic run in fifty ended in another state."}, "notes": ["A learned potential took the relaxation's first steps, and DFT finished it. No distortion of lower symmetry was looked for, except any that an order of spins or orbitals brings, so the crystal may be unstable against one.", "The values with spin–orbit coupling rest on a further run, with no atom moved. All the others leave it out.", "The hull is built from a list of measured and predicted phases of these elements, in the same method. Most of those were relaxed by a learned potential and then loosely by DFT, which in a few left the potential's cell as it was.", "In our tests the cohesive energies of 22 transition metals missed by 0.4 eV per atom on average, and a compound carries its elements' errors in proportion.", "The states at the Fermi level are averaged over about 0.1 eV.", "A label such as Pd1 counts that element's sites, in the structure's order.", "The formation energy is relative to fcc Pd (ferromagnetic in r²SCAN, unlike the real metal; the moments lower that metal by about 10 meV per Pd atom), fcc Pt and fcc Al.", "Our list of phases has no other structure of this formula, so none was compared."], "structure": {"cell": {"a": 3.897, "c": 11.574}, "sites": [["Pd", "1a", 0, 0, 0], ["Pd", "2e", 0, 0.5, 0.5], ["Pd", "2g", 0, 0, 0.3358], ["Pd", "4i", 0, 0.5, 0.173], ["Pt", "1c", 0.5, 0.5, 0], ["Al", "2h", 0.5, 0.5, 0.3344]], "relaxed_in": "r²SCAN", "before_relaxation": {"source": "a calculated one from the Alexandria database", "space_group": "P4/mmm", "cell": {"a": 3.923, "c": 11.748}, "sites": [["Pd", "1a", 0, 0, 0], ["Pd", "2e", 0, 0.5, 0.5], ["Pd", "2g", 0, 0, 0.3359], ["Pd", "4i", 0, 0.5, 0.1728], ["Pt", "1c", 0.5, 0.5, 0], ["Al", "2h", 0.5, 0.5, 0.3344]]}}, "values": {"formation_energy_eV_per_atom": -0.425, "energy_above_hull_meV_per_atom": 43, "cohesive_energy_eV_per_atom": 4.57, "band_gap_eV": 0.0, "states_at_fermi_level_per_eV_per_atom": 0.81, "unenhanced_sommerfeld_coefficient_mJ_per_K2_per_mol_of_atoms": 1.91, "density_g_per_cm3": 11.4, "volume_Å3_per_atom": 14.65, "magnetic_order": "none", "formation_energy_with_spin_orbit_eV_per_atom": -0.426, "band_gap_with_spin_orbit_eV": 0.0, "states_at_fermi_level_with_spin_orbit_per_eV_per_atom": 0.82, "dimensions_of_bonding": 3, "is_polar": false, "nearest_neighbours_Å": {"Pd–Al": 2.7, "Pd–Pd": 2.71, "Pd–Pt": 2.76}, "neighbours": {"Pd1": "4 Pt at 2.76 Å and 8 Pd at 2.79 Å [cuboctahedron]", "Pd2": "8 Pd (4 at 2.72 and 4 at 2.76 Å) and 4 Al at 2.73 Å [cuboctahedron]", "Pd3": "8 Pd (4 at 2.71 and 4 at 2.72 Å) and 4 Al at 2.76 Å [cuboctahedron]", "Pd4": "2 Al at 2.70 Å, 8 Pd (2 at 2.71, 4 at 2.76 and 2 at 2.79 Å) and 2 Pt at 2.79 Å [cuboctahedron]", "Pt": "12 Pd (4 at 2.76 and 8 at 2.79 Å) [cuboctahedron]", "Al": "12 Pd (4 at 2.70, 4 at 2.73 and 4 at 2.76 Å) [cuboctahedron]"}, "shortest_distances_of_other_pairs_Å": {"Al–Al": 3.83, "Pt–Al": 3.87, "Pt–Pt": 3.9}, "lowest_mixture_of_other_formulas": [{"formula": "Pd5Al", "space_group": "Pnma", "share_of_atoms": 0.875, "formation_energy_eV_per_atom": -0.463, "structure_is_from": "the Materials Project"}, {"formula": "Pd2Pt5Al", "space_group": "I4/mmm", "share_of_atoms": 0.083, "formation_energy_eV_per_atom": -0.395, "structure_is_by_analogy": true}, {"formula": "Pt3Al", "space_group": "P4/mbm", "share_of_atoms": 0.042, "formation_energy_eV_per_atom": -0.736, "structure_is_from": "the Materials Project"}], "energy_above_that_mixture_meV_per_atom": 43}, "notes_on_the_results": {"notes": ["No lower state came from starting with parallel or opposed spins."]}, "run_times": {"relaxation_and_ground_state": ["The learned potential PET-MAD, first guess at the structure, which DFT may not use (12 atoms): 10 s on 4 vCPUs (Intel Xeon).", "r²SCAN single point, 10 runs (12 atoms): from 7 s (196 k-points, light settings) to 22 s (243 k-points, spin-polarised, light settings) on 4 vCPUs, summing to 2.5 min.", "r²SCAN single point, 3 runs (spin-polarised, light settings): from 13 s to 14 s (both of those: 12 atoms, 243 k-points) on 16 vCPUs (AMD EPYC), summing to 41 s.", "r²SCAN relaxation (12 atoms, 200 k-points, 5 steps): 7 s on 16 vCPUs (AMD EPYC).", "r²SCAN single point with band energies (12 atoms, 256 k-points, bands at 126 k-points): 10 s on 16 vCPUs (AMD EPYC).", "r²SCAN single point with density of states (12 atoms, 128 k-points, 1,024-point k-mesh for the density of states): 26 s on 4 vCPUs (Intel Xeon).", "r²SCAN+SOC single point with density of states (12 atoms, 128 k-points, 1,024-point k-mesh for the density of states): 27 s on 16 vCPUs (AMD EPYC).", "Together these used 35 vCPU-minutes."]}}